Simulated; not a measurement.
{"formula": "Ba2CaAl2P4", "space_group": "C2/m", "property": "point defect", "of": {"defect": "Ca on Ba's site"}, "method": {"name": "r²SCAN+rVV10 supercell at one k-point, searched from several starting structures in PBEsol, corrected for its size, and set against HSE06's band edges", "program": "VASP 6.6.1, with our DFT code for the band edges and the permittivity, and pydefect 0.10.1 for the correction"}, "notes": ["Charges from +2 to −2 were calculated, in a supercell of 54 atoms whose images lie 10.7 Å apart. There, at one mean-value k-point, away from Γ, VASP relaxed 17 defect structures with PBEsol, and then, with r²SCAN+rVV10, the best at each charge that the defect held. A relaxation stops, often at its first step in the second functional, once it is predicted to gain under 4 meV more in the first or 8 meV in the second, and that gain is counted. One that runs out of steps may have up to 50 meV left. The size correction (after Kumagai and Oba) uses a static permittivity of 14.5 to 17.1 by axis.", "An electron that might trap itself beside it wasn't sought. Only the nearest neighbours are listed, so longer bonds may be left out."], "caution": "The crystal's structure or ground state is in some doubt; see the notes after the results.", "structure": {"cell": {"a": 15.568, "b": 4.015, "c": 7.581, "beta": 109.69}, "sites": [["Ba", "4i", 0.1233, 0, 0.5421], ["Ca", "2a", 0, 0, 0], ["Al", "4i", 0.329, 0, 0.0229], ["P", "4i", 0.2109, 0, 0.1747], ["P", "4i", 0.4723, 0, 0.2469]], "relaxed_in": "r²SCAN+rVV10", "starting_structure": "a calculated one from the Alexandria database"}, "values": {"host_band_gap_eV": 1.01, "stable_charges": [0], "transition_levels": [], "formation_energy_with_fermi_level_at_valence_band_top_eV": {"+2": 0.86, "0": 0.43}, "formation_energy_with_fermi_level_in_mid_gap_eV": 0.43}, "ground_state": {"method": "r²SCAN+rVV10", "program": "our DFT code", "energy_above_hull_meV_per_atom": 6, "magnetic_order": "none"}, "notes_on_the_results": {"notes": ["Aligned by the mean electrostatic potential, HSE06's valence-band top lies 0.27 eV below r²SCAN+rVV10's, and its conduction-band bottom 0.11 eV above r²SCAN+rVV10's, whose gap is 0.64 eV with the supercell's settings. Unless it is said below, a deep level stays put while those edges move, so its depth changes by that edge's shift.", "The defect is neutral at every Fermi level, with no level in the gap. No positive state was found to be stable in the gap (though the crossing (+2/0) lies only 0.22 eV inside the valence band).", "At a charge of 0, it has 6 P at 2.93 to 3.46 Å, 1 Ba at 3.54 Å, 2 Al at 3.58 Å and 1 Ca at 3.93 Å, where Ba had 7 P at 3.23 to 3.49 Å, 1 Ba at 3.67 Å, 2 Al at 3.72 Å and 1 Ca at 3.91 Å (of which 1 P is now 3.72 Å away), and lies 0.3 Å off the site.", "At a charge of +2 it or the atoms near it can rearrange, but the best such structure that was found misses being stable by 0.43 eV where it comes nearest: it has 5 P at 2.88 to 3.05 Å, 1 Ca at 3.45 Å and 1 Ba at 3.83 Å, where Ba had 7 P at 3.23 to 3.49 Å, 1 Ba at 3.67 Å, 2 Al at 3.72 Å and 1 Ca at 3.91 Å (of which 2 Al are now 4.06 Å away and 2 P are now 3.72 Å away), and lies 0.5 Å off the site, and 2 P atoms have moved 0.9 Å towards the defect's site, and two P have formed a bond of 2.30 Å.", "These energies put the crystal 6 meV per atom above its competing phases of other formulas, which is within the functional's error, so it is taken as level with them, which narrows the chemical potentials' range or fixes them.", "The remaining notes are on the crystal's structure and ground state.", "At its size, the gap in r²SCAN+rVV10 is typically 20 to 40% too narrow, by our tests, and can be under half the real one."], "on_the_method": {"known_error": "This sort of defect wasn't checked systematically, but donors' levels deeper than 0.1 eV were 0.4 eV from measured ones on average, and anion vacancies' 0.6 eV; formation energies were 0.5 eV off for Schottky and Frenkel pairs, nearly all in halides, and a like calculation of neutral oxygen vacancies was 0.8 eV off."}}, "run_times": {"this_property": ["Our DFT code, r²SCAN single point, 2 runs (9 atoms): 9 s (48 k-points) and 17 s (200 k-points) on 4 vCPUs (AMD EPYC).", "Our DFT code, r²SCAN single point with band energies (9 atoms, 108 k-points, bands at 179 k-points): 9 s on 16 vCPUs (AMD EPYC).", "Our DFT code, r²SCAN single point with band energies, 2 runs (9 atoms, 108 k-points): 12 s (bands at 37 k-points) and 20 s (bands at 32 k-points) on 4 vCPUs (AMD EPYC).", "Our DFT code, HSE06 single point with band energies (9 atoms, 80 k-points, bands at 3 k-points): 2.0 min on 16 vCPUs (AMD EPYC).", "Our DFT code, r²SCAN single point with band energies (9 atoms, 96 k-points, bands at 4 k-points): 12 s on 4 vCPUs (AMD EPYC).", "Our DFT code, r²SCAN DFPT Γ-point phonons, permittivity and Born charges with their ground state (9 atoms, 200 k-points, 945-point k-mesh for the density and further k-points of its own for the field's response): 1.7 min on 16 vCPUs (AMD EPYC).", "pydefect, finite-size charge corrections, 14 runs: 2 s each on 4 vCPUs (Intel Xeon), summing to 28 s.", "Its runs, timed or not, include those on the perfect crystal, and any on an element, but not those behind its hull of competing phases."]}}